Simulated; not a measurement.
{"formula": "BiAl2Se4", "space_group": "P4/nnc", "property": "point defect", "of": {"defect": "As on Se's site"}, "method": {"name": "HSE06 supercell at one k-point, with the atoms held where r²SCAN+rVV10 left them after a search in PBEsol, and corrected for its size", "program": "VASP 6.6.1, with our DFT code for the band gap and the permittivities, and pydefect 0.10.1 for the correction", "known_error": "Only two deep acceptors' levels were checked, which were 0.06 and 0.13 eV deeper than measured; it binds localised holes less deeply than our study in r²SCAN, by up to 2 eV in the widest gaps."}, "notes": ["Charges from +3 to −1 were calculated, in a supercell of 56 atoms whose images lie 11.0 Å apart. There, at one mean-value k-point, away from Γ, VASP relaxed 13 defect structures with PBEsol, and then, with r²SCAN+rVV10, the best at each charge that the defect held. A relaxation stops, often at its first step in the second functional, once it is predicted to gain under 4 meV more in the first or 8 meV in the second, and that gain is counted. One that runs out of steps may have up to 50 meV left. The size correction (after Kumagai and Oba) uses a static permittivity of 8.7 to 17.3 by axis.", "Only the nearest neighbours are listed, so longer bonds may be left out.", "The remaining notes are on the crystal's structure and ground state.", "Without spin–orbit coupling, the gap in r²SCAN+rVV10 of a compound of Pb, Bi or Po can be far wider than the real one, as it is in PbTe and Bi₂Te₃.", "With spin–orbit coupling a gap in r²SCAN+rVV10 is usually too narrow, so it needn't be nearer the real one than the gap without."], "caution": "Some of these results are doubtful; see the notes after them.", "values": {"host_band_gap_eV": 3.02, "stable_charges": null, "transition_levels": [{"charges": "+3/+1", "above_valence_band_eV": null, "below_conduction_band_eV": null}, {"charges": "+1/0", "above_valence_band_eV": 0.65, "below_conduction_band_eV": 2.37}, {"charges": "0/-1", "above_valence_band_eV": 0.84, "below_conduction_band_eV": 2.18}]}, "structure": {"origin_choice": 2, "cell": {"a": 7.793, "c": 12.445}, "sites": [["Bi", "4e", 0.25, 0.25, 0.1235], ["Al", "4c", 0.25, 0.75, 0.75], ["Al", "4d", 0.25, 0.75, 0], ["Se", "16k", 0.0785, 0.5893, 0.1253]], "relaxed_in": "r²SCAN+rVV10", "starting_structure": "a calculated one from the Materials Project"}, "ground_state": {"method": "r²SCAN+rVV10", "program": "our DFT code", "energy_above_hull_meV_per_atom": 0, "magnetic_order": "none"}, "notes_on_the_results": {"notes": ["VASP then ran HSE06 on six of the defect's structures and on the perfect cell, with the atoms held. Those are the states that were stable in r²SCAN or might become so, and the hybrid hasn't tested any other charge. The valence-band top is the perfect cell's highest level, moved by r²SCAN's step from its k-point to the true top, and the gap of 3.0 eV is HSE06's by our DFT code. These values leave out spin–orbit coupling, which narrows the ground state's gap by 0.87 eV.", "The study in r²SCAN has these doubts. At a charge of +3, but for the move of the valence-band top to HSE06's, holes are bound hardly more deeply than in the perfect crystal, if at all, and may lie on the host. So that charge isn't counted. By this method a hole also traps itself in the perfect crystal, by perhaps 0.26 eV, so no more than the rest of its depth binds it to the defect. Whether a charge more positive than +1 is stable isn't known, since that turns on an energy that this method can't give. The hybrid ran only on its structures, so a level beside a charge of +3 isn't settled here either.", "As the Fermi level rises through the gap, the defect's charge seems to go from +3 to +1, then 0, then −1. (+3/+1) isn't settled, and came out 0.45 eV above the valence-band top and 2.57 eV below the conduction-band bottom. It takes more than one electron at once (negative U), and there the charge +2 lies 0.16 eV higher. (+1/0) lies 0.65 eV above the valence-band top and 2.37 eV below the conduction-band bottom. (0/−1) lies 0.84 eV above the valence-band top and 2.18 eV below the conduction-band bottom.", "Counting from the valence-band top, the study from r²SCAN+rVV10's energies, in the same gap, has (+3/+1) at 0.39 eV; (+1/0) unsettled at 0.57 eV; (0/−1) at 0.93 eV. That study's energy at a charge of 0 isn't plain r²SCAN's, whose self-interaction tends to spread a carrier. The trapped hole's energy is taken from its orbital, as calculated in the same structure without that carrier. Not all of that study's levels are settled.", "At a charge of −1, it has 2 Al at 2.42 Å and 1 Bi at 2.78 Å, where Se had 2 Al at 2.40 Å and 1 Bi at 2.96 Å. At a charge of 0, with one unpaired electron and 65% of the atoms' spin on one As and one Se, it has 2 Al at 2.45 Å and 1 Bi at 2.82 Å, where Se had 2 Al at 2.40 Å and 1 Bi at 2.96 Å. At a charge of +1, it has 2 Al at 2.46 Å and 1 Bi at 2.72 Å, where Se had 2 Al at 2.40 Å, and 2 Bi atoms have moved 0.7 to 0.8 Å off their sites. At a charge of +3, it has 2 Al at 2.50 Å and 2 Bi at 2.77 to 2.94 Å, where Se had 2 Al at 2.40 Å and 1 Bi at 2.96 Å, and 2 Bi atoms have moved 1.5 to 1.7 Å off their sites.", "With self-interaction taken out, the study in r²SCAN traps a hole 0.93 eV from the valence-band top, at a charge of 0. Methods can differ by half an eV or more on such a carrier, even on one structure.", "At a charge of +3 at least one starting structure didn't settle, or rearranged the whole cell, and is left out.", "The charge 0 is stable by only 0.09 eV, which is within this method's error, so it may not be stable at all. In such a compound of Bi, HSE06's gap may be too wide as well as too narrow, and the levels' depths err with it.", "The remaining notes are on the crystal's structure and ground state.", "The ground state's band edges weren't searched for again with spin–orbit coupling, so its gap with that may be too wide."]}, "run_times": {"this_property": ["Our DFT code, r²SCAN single point (28 atoms, 18 k-points): 23 s on 4 vCPUs (AMD EPYC).", "Our DFT code, r²SCAN single point (28 atoms, 75 k-points): 14 s on 16 vCPUs (AMD EPYC).", "Our DFT code, r²SCAN single point with band energies, 6 runs (28 atoms, 18 k-points): from 11 s (bands at 8 k-points) to 19 s (bands at 30 k-points) on 16 vCPUs (AMD EPYC), summing to 1.7 min.", "Our DFT code, r²SCAN single point with band energies (28 atoms, 32 k-points, bands at 4 k-points): 33 s on 4 vCPUs (AMD EPYC).", "Our DFT code, HSE06 single point with band energies (28 atoms, 18 k-points, bands at 5 k-points): 3.6 min on 32 vCPUs (AMD EPYC).", "Our DFT code, r²SCAN DFPT Γ-point phonons, permittivity and Born charges with their ground state (28 atoms, 36 k-points, further k-points of its own for the field's response): 2.7 min on 16 vCPUs (AMD EPYC).", "pydefect, finite-size charge corrections, 45 runs: 2 to 5 s each on 4 vCPUs, summing to 2.5 min.", "Its runs, timed or not, include those on the perfect crystal, and the semilocal search for the defect's structures."]}}